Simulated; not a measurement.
{"title": "Diffusion of La through IrSi, by Si vacancies", "series": ["Guests in IrSi, on the Si site", "La in silicides, on a non-metal's site"], "method": "Plane-wave PAW DFT in our DFT code, in a neutral periodic cell of the ideal crystal, of fixed size, at 0 K, with no zero-point energy or spin–orbit coupling. The learned potential PET-OMat-S 1.0 proposed starting structures, and gives none of the values. r²SCAN relaxed them with quicker settings: a 2×2×2 k-mesh, a smearing of 0.2 eV, coarser grids, larger cores for a host's late metals, and plane waves that fade out around 390 eV. r²SCAN's energies are single points at those structures, on a 6×6×5 mesh (interpolated from a coarser one) with that cutoff at 570 eV and a search for lower electronic and magnetic states, and are extrapolated from a smearing of 0.1 eV to none. PBEsol, RPBE and optB86b-vdW gave single points on the coarse mesh, with spin only where r²SCAN has moments and with those structures stretched to each one's own lattice, and take r²SCAN's correction for the mesh.", "search": "The potential found 25 forms and tried 128 paths between them. r²SCAN then made 28 relaxations, screened the saddles that could matter by single points, and made 21 climbing-image elastic bands, from bent starts. No saddle's vibrations were calculated. The search allows one vacancy, within 4.9 Å of the guest, and at most one host atom on a wrong site, so it leaves out clusters of vacancies. This is diffusion through the perfect lattice, while in a real film grain boundaries are often much faster.", "definitions": "The migration barrier is the highest saddle of the lowest path found on which the guest can travel without end, over the defect's lowest form. The pair has to travel as a whole, so the vacancy must also get round the guest, or leave it and come back. A binding energy is positive where the two attract. The activation energies are the highest saddle over the lone guest on its site, with and without the cost of making the vacancy, and hold at low temperature while few guests are paired. But where a vacancy costs less than the binding energy, most guests on these sites are paired in equilibrium, so the one with equilibrium vacancies counts from the pair, and equals the migration barrier. Clusters aren't allowed for. A guest that prefers another sort of site has to pay that difference too. A removed host atom goes to a reservoir at either of two limits. Each is where the host meets that pure element (face-centred cubic Ir; diamond-cubic Si) or, if that comes first, where the other element's vacancies cost nothing. Each method has its own limits, which are named as in r²SCAN. These are outer bounds, which ignore antisites, the host's other compounds and any that the guest would form. A relaxation volume is by how much the defect would swell the crystal at a fixed shape (which the bulk modulus also assumes), and directions are on the conventional cell's three axes.", "known_errors": "Against measurements, the main method's activation energies with equilibrium vacancies, taken at a pure element's chemical potential or midway between the two and not at these records' narrower limits, were 51% off on average (2.25 eV, and at worst 101% too high, for Mo in MoSi₂) for 10 cases in TiC, ZrC, NbC, NiAl, MoSi₂, TiSi₂, CoSi₂ and TiN, and 9 were too high. That misses our mark for the values. The other functionals erred alike. The cell's size and the search's limits explain a part. The rest, which wasn't tested, is probably that real samples are off stoichiometry, and diffuse by clusters of defects or along boundaries. So diffusion in a real film may be many decades faster. The barrier wasn't checked apart from the other terms. In tests, a final mesh 1.6 times as dense moved 9 barriers by 0.01 eV on average (0.4% of their size, and 0.03 eV at most), and 21 vacancies' formation energies by 0.03 eV on average (1.4% of their size, and 0.13 eV at most). Cells of twice the size moved 14 barriers by 0.09 eV on average (3.0% of their size, and 0.39 eV at most), and 12 vacancies' formation energies by 0.07 eV on average (2.3% of their size, and 0.29 eV at most). VASP in our DFT code's place moved 7 barriers by 0.01 eV on average (0.3% of their size, and 0.02 eV at most), and 4 vacancies' formation energies by 0.01 eV on average (0.3% of their size, and 0.02 eV at most). The search can miss a lower path or form. Of 53 routes that a test searched again, twice as hard and with other potentials, 4 ended with a saddle or a resting form over 0.1 eV lower, and 2 with one that much higher, by up to 23% of the barrier. Binding energies are less sure in proportion. The denser mesh moved 7 of them by 0.03 eV on average (9% of their size, and 0.06 eV at most), and the larger cells moved 10 by 0.04 eV (10%, and 0.14 eV at most).", "doubts": ["Some of these results are doubtful; see the notes after them."], "host": {"name": "IrSi", "structure": "MnP type", "space_group": "Pnma (62)", "r²SCAN lattice constants, Å": [5.54, 3.259, 6.265], "r²SCAN bulk modulus, GPa": 242, "supercell": "96 sites, at least 11.61 Å from their images", "formation energy, eV per atom": {"r²SCAN": -0.73, "PBEsol": -0.73, "RPBE": -0.66, "optB86b-vdW": -0.65}, "r²SCAN mean Bader charges, e": {"Ir": -1.32, "Si": 1.32}, "r²SCAN chemical potentials, in eV from the pure elements'": {"Ir-rich": {"Ir": 0.0, "Si": -1.46}, "Si-rich": {"Ir": -1.46, "Si": 0.0}}}, "values": {"migration barrier, eV": {"r²SCAN": 2.31, "PBEsol": 2.31, "RPBE": 2.12, "optB86b-vdW": 2.27}, "vacancy's formation energy, eV": {"against pure Si": {"PBEsol": 3.62, "RPBE": 3.24, "optB86b-vdW": 3.47}, "Ir-rich": {"PBEsol": 2.17, "RPBE": 1.91, "optB86b-vdW": 2.17}, "Si-rich": {"PBEsol": 3.62, "RPBE": 3.24, "optB86b-vdW": 3.47}}, "activation energy with equilibrium vacancies, eV": {"Ir-rich": {"r²SCAN": 2.31, "PBEsol": 2.31, "RPBE": 2.12, "optB86b-vdW": 2.27}, "Si-rich": {"PBEsol": 3.33, "RPBE": 2.88, "optB86b-vdW": 3.11}}, "binding energy of the lowest pair, eV": {"r²SCAN": 2.7, "PBEsol": 2.6, "RPBE": 2.47, "optB86b-vdW": 2.62}, "activation energy at a fixed concentration of vacancies, eV": {"r²SCAN": -0.39, "PBEsol": -0.29, "RPBE": -0.35, "optB86b-vdW": -0.35}, "r²SCAN binding energy of a pair 4.81 Å apart, partly with the quicker settings, eV": 0.51, "directions": "That barrier is for travel along [0 1 0] or any equivalent. A vacancy that goes further than 4.9 Å from the guest wasn't tried, and might open more directions at that barrier.", "migration barrier within the (0 0 1) plane or any equivalent (an upper bound), eV": {"r²SCAN": 3.15, "PBEsol": 3.2, "RPBE": 2.87, "optB86b-vdW": 3.11}, "migration barrier in all three dimensions (an upper bound), eV": {"r²SCAN": 3.24, "PBEsol": 3.44, "RPBE": 2.99, "optB86b-vdW": 3.25}}, "rates": {"about": "Each is log₁₀ of a rate in s⁻¹, as ν exp(−E/kT) with that functional's energy. ν is 5.9 THz, the frequency in a sine-shaped well of the limiting hop's r²SCAN height, length and mass. That leaves out the entropy and the number of equivalent hops, which can add two or more decades, and an error of 0.1 eV is 0.75 decades at 400 °C.", "one pair's passages over the highest saddle": {"100 °C": {"r²SCAN": -18.4, "PBEsol": -18.4, "RPBE": -15.8, "optB86b-vdW": -17.9}, "400 °C": {"r²SCAN": -4.5, "PBEsol": -4.5, "RPBE": -3.1, "optB86b-vdW": -4.2}, "800 °C": {"r²SCAN": 1.9, "PBEsol": 1.9, "RPBE": 2.8, "optB86b-vdW": 2.1}}}, "the lowest form, in r²SCAN": {"form": "The guest lies off the sites, 1.12 Å from the nearest. Empty or shared sites: Si (1.1 Å from the guest), Ir (1.3 Å from the guest). An atom of Ir (3.2 Å from the guest) stands on a site of Si.", "guest's nearest atoms' distances, Å": {"Ir": [2.73, 2.73, 2.73, 3.19, 3.27, 3.27], "Si": [3.11, 3.11, 3.22, 3.22, 3.27, 3.27, 3.4, 3.44, 3.44]}, "guest's Bader charge, e": 1.52, "guest's Bader volume, Å³": 17.9, "guest's moment, μB": 0.0, "relaxation volume, Å³": 8.8, "atoms around the guest (x y z from it, Å)": "Ir -1.97 0.00 -1.89; Ir 0.90 1.96 1.67; Ir 0.90 -1.96 1.68; Si -0.13 -1.74 -2.58; Si -0.13 1.74 -2.58; Ir 1.38 0.00 -2.87; Si 2.68 -1.78 -0.11; Si 2.68 1.78 -0.11; Ir -1.93 1.54 2.14; Ir -1.93 -1.54 2.14; Si -2.91 1.50 -0.10; Si -2.91 -1.50 -0.11; Si 1.83 0.00 2.87; Si -0.95 3.23 0.70; Si -0.95 -3.23 0.70"}, "the highest saddle, in r²SCAN": {"on a hop in which": "an atom of Si moves 1.63 Å", "that atom's nearest atoms' distances, Å": {"Ir": [2.29, 2.33, 2.34, 2.39], "Si": [2.63, 2.8]}, "guest's nearest atoms' distances, Å": {"Ir": [2.62, 2.71, 2.78, 2.79, 2.91, 3.08], "Si": [2.97, 3.01, 3.06, 3.4]}, "guest's Bader charge, e": 1.39, "guest's Bader volume, Å³": 17.5, "guest's moment, μB": 0.0, "relaxation volume, Å³": 14.3, "atoms around the guest (x y z from it, Å)": "Ir -0.80 -1.67 1.85; Ir -0.90 0.80 -2.43; Ir 1.97 0.67 -1.85; Ir 2.01 -1.59 1.10; Ir -0.90 2.28 1.56; Si -1.87 2.20 -0.70; Si 0.20 -3.00 0.05; Si -2.20 -1.11 -1.81; Ir 1.95 2.19 0.95; Si -2.49 0.36 2.29; Si 0.95 -1.16 -3.08"}, "path": {"about": "Energies here are r²SCAN's with the quicker settings, over form A, which is the lowest with the final ones. These hops can be repeated without end, and each round advances the guest by 1.63 Å along [0 1 0] on average.", "forms": {"A": {"energy, eV": 0.0, "form": "The guest lies off the sites, 1.12 Å from the nearest. Empty or shared sites: Si (1.1 Å from the guest), Ir (1.3 Å from the guest). An atom of Ir (3.2 Å from the guest) stands on a site of Si."}, "B": {"energy, eV": 0.48, "form": "The guest lies off the sites, 1.35 Å from the nearest. Empty sites: Si (1.3 Å from the guest), Si (1.4 Å from the guest)."}, "C": {"energy, eV": 1.77, "form": "The guest lies off the sites, 0.97 Å from the nearest. Empty or shared sites: Si (1.0 Å from the guest), Si (1.7 Å from the guest), Si (4.2 Å from the guest). An atom of Si (3.2 Å from the guest) lies off the sites, 2.36 Å from an atom of Ir."}, "D": {"energy, eV": 2.09, "form": "The guest is on a site of Si, 0.29 Å from its centre. Empty or shared sites: Si (2.5 Å from the guest), Si (4.8 Å from the guest). An atom of Si (3.1 Å from the guest) lies off the sites, 2.3 Å from an atom of Ir."}, "E": {"energy, eV": 2.19, "form": "The guest is on a site of Si, 0.29 Å from its centre. Empty site: Si (5.1 Å from the guest)."}}, "hops": [{"from": "B", "to": "C", "in which": "an atom of Si moves 1.83 Å", "top, eV": 1.96}, {"from": "C", "to": "D", "in which": "an atom of Si moves 1.63 Å", "top, eV": 2.31}, {"from": "D", "to": "E", "in which": "an atom of Si moves 0.67 Å", "top, eV": 2.23}, {"from": "E", "to": "D", "in which": "an atom of Si moves 0.67 Å", "top, eV": 2.23}, {"from": "D", "to": "C", "in which": "an atom of Si moves 1.63 Å", "top, eV": 2.31}, {"from": "C", "to": "B", "in which": "an atom of Si moves 1.83 Å", "top, eV": 1.96}]}, "notes_on_the_results": {"doubts": ["In r²SCAN the guest and a vacancy on the Si sites still attract by 0.51 eV when 4.81 Å apart. If that comes from the cell's size, that site's solution, binding and activation energies are off by up to as much.", "A host atom's hop limits the path, and atoms can take wrong sites well under its top. Cycles with two host atoms on wrong sites weren't tried, so the barrier is an upper bound.", "The host's atoms are arranged otherwise in the lowest pair than round the lone vacancy. The other methods take r²SCAN's choice for each, which may itself make their binding energies differ."]}, "run_times": ["r²SCAN relaxation of the perfect supercell, in our DFT code (96 atoms): 40 s on 16 vCPUs (AMD EPYC).", "r²SCAN single points at the full cutoff, on the fine mesh with a search for lower electronic states, and on the coarse mesh, in our DFT code, 9 runs (95 to 96 atoms): 29 to 38 s each on one H100.", "single points in PBEsol, RPBE, optB86b-vdW, in our DFT code, 4 runs (95 to 96 atoms): 10 to 31 s each on one H100.", "relaxations of a reference crystal or molecule in each functional, in our DFT code, 8 runs (1 to 8 atoms): 8 to 107 s each on 8 vCPUs (AMD EPYC, Intel Xeon).", "a search for forms and paths with the learned potential PET-OMat-S 1.0, which only proposes structures (95 atoms): 1,126 s on 8 vCPUs (AMD EPYC).", "a stretch of the search for the lowest path, which is many r²SCAN relaxations and elastic bands, in our DFT code (95 atoms): 487 s on one H100.", "a search for single sites' forms with the learned potential PET-OMat-S 1.0, which only proposes structures, 2 runs (95 to 96 atoms): 70 to 325 s each on 4 vCPUs (AMD EPYC).", "r²SCAN relaxations of one site, in our DFT code, 2 runs (95 to 96 atoms): 68 to 155 s each on 8 vCPUs (AMD EPYC, AMD EPYC 9755)."]}